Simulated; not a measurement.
{"formula": "Tb2Ti2O5S2", "space_group": "I4/mmm", "property": "point defect", "of": {"defect": "O vacancy", "site": ["O", "8g", 0, 0.5, 0.099]}, "method": {"name": "DD-RSH-CAM supercell at one k-point, with the atoms held where r²SCAN left them after a search in PBEsol, and corrected for its size", "program": "VASP 6.6.1, with our DFT code for the band gap and the permittivities, and pydefect 0.10.1 for the correction", "known_error": "Seven anion vacancies' levels were 0.2 eV from measured ones on average."}, "notes": ["The remaining notes are on the crystal's structure and ground state.", "Tb is calculated as trivalent, with its 4f electrons held in the core, so their moment and levels are left out. Its PAW file is pslibrary's, regenerated with an added f projector that was set by agreement with VASP.", "Tb's filled 4f level can really lie above the anions' bands, and narrow the gap greatly."], "caution": "Some of these results are doubtful; see the notes after them.", "structure": {"cell": {"a": 3.778, "c": 22.951}, "sites": [["Tb", "4e", 0, 0, 0.3339], ["Ti", "4e", 0, 0, 0.0783], ["O", "2a", 0, 0, 0], ["O", "8g", 0, 0.5, 0.099], ["S", "4e", 0, 0, 0.2046]], "relaxed_in": "r²SCAN", "starting_structure": "a measured one from the Crystallography Open Database"}, "values": {"host_band_gap_eV": 2.62, "stable_charges": [2, 1, 0], "further_charges_may_be_stable": true, "transition_levels": [{"charges": "+2/+1", "above_valence_band_eV": 1.57, "below_conduction_band_eV": 1.04}, {"charges": "+1/0", "above_valence_band_eV": 2.14, "below_conduction_band_eV": 0.47}]}, "ground_state": {"method": "r²SCAN", "program": "our DFT code", "energy_above_hull_meV_per_atom": 0, "magnetic_order_without_4f_moments": "none"}, "notes_on_the_results": {"notes": ["Charges from +2 to 0 were calculated, in a supercell of 99 atoms whose images lie 11.3 Å apart. There, at one mean-value k-point, away from Γ, VASP relaxed seven defect structures with PBEsol, and then, with r²SCAN, the best at each charge that the defect held. A relaxation stops, often at its first step in the second functional, once it is predicted to gain under 4 meV more in the first or 8 meV in the second, and that gain is counted. One that runs out of steps may have up to 50 meV left. The size correction (after Kumagai and Oba) uses a static permittivity of 24 to 42 by axis. Of two sites it is on the one that is lowest at a charge of +2, by 0.01 eV in PBEsol. Its other charges were started only there, and on another site its levels may differ.", "VASP then ran DD-RSH-CAM on three of the defect's structures and on the perfect cell, with the atoms held. Those are the states that were stable in r²SCAN or might become so, and the hybrid hasn't tested any other charge. The valence-band top is the perfect cell's highest level, moved by r²SCAN's step from its k-point to the true top, and the gap of 2.6 eV is DD-RSH-CAM's by our DFT code. The 4f electrons of Tb are held in the core, so any band edge, level or trapping that they would bring is left out. DD-RSH-CAM's share of exact exchange falls from 100% at short range to 16% at long range, which is the inverse of the crystal's electronic permittivity, and is half way between at 0.4 Å. Where a band edge is made of d levels whose shell isn't full, DD-RSH-CAM's gap can be far too wide: by 1 to 3 eV in the monoxides from MnO to NiO (Liu et al., 2020, J. Phys.: Condens. Matter 32, 015502). In our tests it is 0.7 eV too wide in TiO₂, whose shell is empty, and in LiCoO₂, whose cobalt has no moment, it is 6.5 eV where HSE06 gives 4.2.", "As the Fermi level rises through the gap, the defect's charge goes from +2 to +1, then 0. (+2/+1) lies 1.57 eV above the valence-band top and 1.04 eV below the conduction-band bottom. (+1/0) lies 2.14 eV above the valence-band top and 0.47 eV below the conduction-band bottom. No negative state was found to be stable in the gap.", "Counting from the valence-band top, the study from r²SCAN's energies, in HSE06's gap of 1.9 eV, has (+2/0) at 1.51 eV. That puts (+2/0) 0.39 eV below HSE06's conduction-band bottom.", "At a charge of +2, its 2 nearest Ti (at first 1.95 Å away) move about 0.15 Å outwards. At a charge of +1, with one unpaired electron and 74% of the atoms' spin on one Ti, its 2 nearest Ti (at first 1.95 Å away) move about 0.1 Å outwards. At a charge of 0, its 2 nearest Ti (at first 1.95 Å away) move about 0.05 Å outwards.", "At a charge of +1, DD-RSH-CAM leaves a force of 1.0 eV/Å, net of any in the perfect cell, on an atom, so that state might gain up to some tenths of an eV by relaxing.", "No run was made at a negative charge, since the search stops where PBEsol shows no level of the defect's own for more electrons, so such a state isn't ruled out.", "The remaining notes are on the crystal's structure and ground state.", "At its size, the gap in r²SCAN is typically 20 to 40% too narrow, by our tests, and can be under half the real one."]}, "run_times": {"this_property": ["Our DFT code, r²SCAN DFPT permittivity and Born charges with their ground state (11 atoms, 128 k-points, 512-point k-mesh for the field's response in a reduced basis, 1,536-point k-mesh for the sum of the electric susceptibility): 3.9 min on 16 vCPUs (AMD EPYC).", "Our DFT code, RPA@r²SCAN dielectric matrix at one q-point with its ground state (11 atoms, 9 k-points, 683 empty bands, 150 eV screening cutoff): 13 s on 16 vCPUs (AMD EPYC).", "Our DFT code, DD-RSH-CAM single point (11 atoms, 147 k-points): 59 s on 16 vCPUs (AMD EPYC).", "Our DFT code, DD-RSH-CAM's screened stand-in single point with band energies (11 atoms, 147 k-points, bands at 1 k-point): 1.9 min on 16 vCPUs (AMD EPYC).", "Our DFT code, r²SCAN single point (11 atoms, 72 k-points): 11 s on 4 vCPUs (AMD EPYC).", "Our DFT code, HSE06 single point with band energies (11 atoms, 147 k-points, bands at 1 k-point): 84 s on 16 vCPUs (AMD EPYC).", "Our DFT code, r²SCAN single point with band energies (11 atoms, 144 k-points, bands at 4 k-points): 11 s on 4 vCPUs (AMD EPYC).", "Our DFT code, r²SCAN DFPT Γ-point phonons, permittivity and Born charges with their ground state (11 atoms, 128 k-points, 512-point k-mesh for the field's response in a reduced basis, 1,536-point k-mesh for the sum of the electric susceptibility): 8.1 min on 16 vCPUs (AMD EPYC).", "pydefect, finite-size charge corrections, 10 runs: 2 to 8 s each on 4 vCPUs (AMD EPYC), summing to 30 s.", "Its runs, timed or not, include those on the perfect crystal, and the semilocal search for the defect's structures."]}}